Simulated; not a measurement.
{"formula": "RbKMnF4", "space_group": "I4mm", "property": "magnetic ground state among collinear orders", "method": {"name": "r²SCAN+U (U = 1.7 eV on Mn)", "program": "dft", "known_error": "On oxides and halides with a U in our tests, it told rightly whether a magnet has a net moment or is an antiferromagnet in 158 of 184, missed measured ordered moments by 0.3 μB on average, and gave an order to 10 of 11 that really have none. Its competing phases and elements may have used any of our builds. Put on one zero, their energies agreed within 0.13 meV per atom in nine of ten, but about one magnetic run in fifty ended in another state."}, "notes": ["The moments are spins alone, and a site's is that within a sphere whose radius is about 0.4 of its atom's shortest bond.", "A label such as F2 counts that element's sites, in the structure's order.", "In our tests on five chlorides and bromides, the gap in r²SCAN with a U was up to 1.5 eV too narrow. We have tested no fluoride, whose gap may be several eV too narrow."], "caution": "Some of these results are doubtful; see the notes after them.", "values": {"magnetic_order": "antiferromagnetic", "kind_of_order_is_decided_in_this_method": true, "net_moment_μB_per_formula_unit": 0.0, "site_moments_μB": {"Mn": [4.23, -4.23], "F2": [0.03, -0.03]}, "list_of_orders": [{"order": "the ground state's order (spins opposed in all of the Mn–Mn pairs at 4.21 Å and half at 7.40 Å)", "energy_meV_per_magnetic_atom": -23}, {"order": "spins opposed in half of the Mn–Mn pairs at 4.21 Å and half at 7.40 Å", "energy_meV_per_magnetic_atom": -11.8}, {"order": "parallel spins", "energy_meV_per_magnetic_atom": 0}, {"order": "spins opposed in none of the Mn–Mn pairs at 4.21 Å and all at 7.40 Å", "energy_meV_per_magnetic_atom": 0.0}]}, "structure": {"cell": {"a": 4.206, "c": 13.549}, "sites": [["Rb", "2a", 0, 0, 0], ["K", "2a", 0, 0, 0.2915], ["Mn", "2a", 0, 0, 0.6474], ["F", "2a", 0, 0, 0.4902], ["F", "2a", 0, 0, 0.8022], ["F", "4b", 0, 0.5, 0.1508]], "relaxed_in": "r²SCAN+U (U = 1.7 eV on Mn)", "starting_structure": "a calculated one from the Alexandria database"}, "ground_state": {"method": "r²SCAN+U", "program": "dft", "energy_above_hull_meV_per_atom": 9}, "notes_on_the_results": {"notes": ["By their coarse meshes of k-points, the list's energies can be several meV off.", "Spins are opposed in all of the Mn–Mn pairs at 4.21 Å and in none at 5.95 Å. The spins form alternating (110) layers, 3.0 Å apart. The pairs that F bridges at over 140° are Mn–F–Mn at 4.21 Å (177°), all opposed.", "This is the lowest state found from four collinear starts. The list's distances and energies, per Mn, are from rougher runs with fewer k-points, on the structure relaxed from parallel spins. With the full k-points, and relaxed only where that promised a gain, this state lies 23 meV per Mn below parallel spins. Relaxing this order promised next to no gain, so its structure is the one to which the parallel start relaxed."]}}